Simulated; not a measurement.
{"formula": "Tb2Mo3Si4", "space_group": "P2_1/c", "property": "orbital make-up of the electronic states", "method": {"name": "r²SCAN, with Löwdin's projections of the states", "program": "our DFT code", "known_error": "In our tests on 61 crystals, our DFT code and VASP agreed within 0.05 eV on a centre and 1 point on a share nine times in ten, but another choice of orbitals often changes a share by 10 to 60% of itself, and typically moves a centre by 0.1 eV, or by 0.3 for an early metal's d and 0.7 for a metal's p."}, "notes": ["Our DFT code projects the states on free atoms' orbitals, made orthogonal by Löwdin's method, and our own script averages over energy, so counts and shares are approximate.", "A shell's centre is the mean energy of the middle 80% of its filled states, over all its element's atoms, and its marks are the means around their 10% and 90% points. Its count includes its share of the bonds, so a formally empty shell has one too.", "Energies are from the Fermi level, and states are counted down to −17 eV. A shell may have gaps between its marks, so its centre is a mean and needn't be a level. Weight in a distant band can pull a mark far out, and the centre too.", "Densities of states are of both spins, and are converged to about 5%, except beside narrow peaks and in dips. Those at the Fermi level are averaged over about 0.1 eV, so beside a steep edge they take in its tail.", "The rest of the states lies in shells that aren't named, such as most elements' outer s, or in no orbital, as between the atoms. Most metals' empty p shells aren't projected on, so their neighbours' counts and shares take in part of that weight.", "The d shell of Tb is wide enough to take in part of the neighbours' states, so its weight in the filled states and at the Fermi level can be too high.", "The remaining notes are on the crystal's structure and ground state.", "Tb is calculated as trivalent, with its 4f electrons held in the core, so their moment and levels are left out. Its PAW file is pslibrary's, regenerated with an added f projector that was set by agreement with VASP."], "values": {"filled_shells": {"Tb 5d": {"electrons_per_atom": 2.4, "centre_eV": -2.99, "lower_mark_eV": -7.8, "upper_mark_eV": -0.9}, "Mo 4d": {"electrons_per_atom": 5.4, "centre_eV": -2.57, "lower_mark_eV": -5.7, "upper_mark_eV": -0.7}, "Si 3p": {"electrons_per_atom": 2.7, "centre_eV": -3.53, "lower_mark_eV": -6.2, "upper_mark_eV": -1.7}}, "states_at_the_fermi_level_per_eV_per_atom": 0.34, "mean_states_per_eV_per_atom_in_ranges_from_the_fermi_level": {"−1.5 to 0 eV": 0.46, "−0.3 to 0 eV": 0.41, "0 to 0.3 eV": 0.46, "0 to 1.5 eV": 0.54}, "shares_at_the_fermi_level_percent": {"Mo 4d": 70, "Tb 5d": 14, "Si 3p": 10, "the rest": 6}, "states_at_the_fermi_level_per_eV_per_atom_of_its_element": {"Tb 5d": 0.22, "Mo 4d": 0.71, "Si 3p": 0.076}}, "structure": {"cell": {"a": 6.855, "b": 6.917, "c": 6.747, "beta": 108.9}, "sites": [["Tb", "4e", 0.3091, 0.1695, 0.4376], ["Mo", "2a", 0, 0, 0], ["Mo", "4e", 0.2491, 0.6625, 0.2512], ["Si", "4e", 0.0057, 0.6313, 0.8726], ["Si", "4e", 0.4093, 0.5457, 0.6304]], "relaxed_in": "r²SCAN", "starting_structure": "a calculated one from the Materials Project"}, "ground_state": {"method": "r²SCAN", "program": "our DFT code", "energy_above_hull_meV_per_atom": 0, "magnetic_order_without_4f_moments": "none"}, "notes_on_the_results": {"notes": ["Within 1.5 eV of the Fermi level the density of states, per eV and atom and averaged over about 0.1 eV, is highest (0.67) at the lower end of that range. Within 1.5 eV of the Fermi level it is lowest (0.23) at −0.60 eV."]}, "run_times": {"this_property": ["Our DFT code, r²SCAN single point with density of states (18 atoms, 180 k-points, 1,100-point k-mesh for the density of states): 75 s on 16 vCPUs (AMD EPYC)."]}}